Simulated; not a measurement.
{"series": "The ions of RuOₙ(OH), in the gas", "what_changes": "the number of O ligands, n", "about": "These values are gathered from the members' own records, and the series may have further members that aren't given here. A pair of members is compared in the methods that have both. The methods disagree on it if two put it in opposite orders, each by more than any stated margin, and it's otherwise too close to tell if one is within that margin. Signs are counted likewise. A percentage is null where the mean size is within the margin. Agreement between methods doesn't show that they're right.", "quantities": [{"quantity": "the vertical ionisation energy, in eV", "methods_and_checks": ["Single points in PySCF, in a triple-zeta basis with diffuse functions (quadruple zeta for CCSD(T)), on ωB97X-D3(BJ) structures, with a shared spin–orbit shift and, unless the value is vertical, zero-point energy. A member may never have been made. The check that follows covers only the members that are marked as within it. On 24 measured vertical ionisation energies of transition metals' compounds (d⁰ and d¹⁰ halides and oxides, metallocenes and two carbonyls), ωB97M-V is off by a mean of 0.22 eV (2.3%), which passes the limit of 5% that was set beforehand, as do its trends."], "members": [{"member": "Ru(OH)", "ωB97M-V": 7.8, "PBE0-D3(BJ)": 7.73, "r²SCAN-D4": 7.71, "B2GP-PLYP-D3(BJ)": 7.72, "CCSD(T)": 7.67}, {"member": "RuO(OH)", "note": "The methods disagree on the spin of RuO(OH): the quartet is lower in r²SCAN-D4, by up to 0.03 eV. The relaxed RuO(OH) is taken as the doublet in every method.", "ωB97M-V": 8.5, "PBE0-D3(BJ)": 8.51, "r²SCAN-D4": 8.47, "B2GP-PLYP-D3(BJ)": 8.16, "CCSD(T)": 8.37}, {"member": "RuO2(OH)", "note": "The double hybrid lies 1.00 eV outside the other functionals' range for this value. Either side may be wrong, as where one determinant describes a species badly. In the reference determinant of B2GP-PLYP-D3(BJ), RuO2(OH)⁺ at the neutral's structure is a mixture of spins (⟨S²⟩ is 2.33, against 2.00 for a pure triplet), which makes B2GP-PLYP-D3(BJ) less sure.", "ωB97M-V": 10.5, "PBE0-D3(BJ)": 10.29, "r²SCAN-D4": 10.02, "B2GP-PLYP-D3(BJ)": 11.5, "CCSD(T)": 10.27}], "agreement": {"margin": 0.05, "all methods": {"on_each_member's_sign": {"agree": 3, "disagree": 0}, "on_each_pair's_order": {"agree": 3, "disagree": 0}}, "PBE0-D3(BJ) against ωB97M-V": {"on_each_member's_sign": {"agree": 3, "disagree": 0}, "on_each_pair's_order": {"agree": 3, "disagree": 0}, "mean_difference": -0.09, "mean_absolute_difference_as_percent_of_the_mean_size": 1.1, "mean_absolute_difference_in_changes_between_members_as_percent_of_their_mean_size": 8.1}, "r²SCAN-D4 against ωB97M-V": {"on_each_member's_sign": {"agree": 3, "disagree": 0}, "on_each_pair's_order": {"agree": 3, "disagree": 0}, "mean_difference": -0.2, "mean_absolute_difference_as_percent_of_the_mean_size": 2.2, "mean_absolute_difference_in_changes_between_members_as_percent_of_their_mean_size": 16.7}, "B2GP-PLYP-D3(BJ) against ωB97M-V": {"on_each_member's_sign": {"agree": 3, "disagree": 0}, "on_each_pair's_order": {"agree": 3, "disagree": 0}, "mean_difference": 0.193, "mean_absolute_difference_as_percent_of_the_mean_size": 5.3, "mean_absolute_difference_in_changes_between_members_as_percent_of_their_mean_size": 49.6}, "CCSD(T) against ωB97M-V": {"on_each_member's_sign": {"agree": 3, "disagree": 0}, "on_each_pair's_order": {"agree": 3, "disagree": 0}, "mean_difference": -0.163, "mean_absolute_difference_as_percent_of_the_mean_size": 1.8, "mean_absolute_difference_in_changes_between_members_as_percent_of_their_mean_size": 3.7}}}, {"quantity": "the adiabatic ionisation energy, in eV", "methods_and_checks": ["Single points in PySCF, in a triple-zeta basis with diffuse functions (quadruple zeta for CCSD(T)), on ωB97X-D3(BJ) structures, with a shared spin–orbit shift and, unless the value is vertical, zero-point energy. A member may never have been made. Each ion has the lowest form that any start reached. Other isomers weren't searched for, and may lie lower. The check that follows covers only the members that are marked as within it. On 23 measured adiabatic ionisation energies of transition metals' compounds (small oxides, carbonyls, Cp compounds and three monofluorides), ωB97M-V is off by a mean of 0.22 eV (2.9%), which passes the limit of 5% that was set beforehand, as do its trends."], "members": [{"member": "Ru(OH)", "ωB97M-V": 7.68, "PBE0-D3(BJ)": 7.62, "r²SCAN-D4": 7.63, "B2GP-PLYP-D3(BJ)": 7.62, "CCSD(T)": 7.59}, {"member": "RuO(OH)", "note": "The methods disagree on the spin of RuO(OH): the quartet is lower in r²SCAN-D4, by up to 0.03 eV. The relaxed RuO(OH) is taken as the doublet in every method.", "ωB97M-V": 8.38, "PBE0-D3(BJ)": 8.41, "r²SCAN-D4": 8.45, "B2GP-PLYP-D3(BJ)": 8.2, "CCSD(T)": 8.37}, {"member": "RuO2(OH)", "ωB97M-V": 10.14, "PBE0-D3(BJ)": 10.08, "r²SCAN-D4": 9.86, "B2GP-PLYP-D3(BJ)": 9.62, "CCSD(T)": 9.84}], "agreement": {"margin": 0.05, "all methods": {"on_each_member's_sign": {"agree": 3, "disagree": 0}, "on_each_pair's_order": {"agree": 3, "disagree": 0}}, "PBE0-D3(BJ) against ωB97M-V": {"on_each_member's_sign": {"agree": 3, "disagree": 0}, "on_each_pair's_order": {"agree": 3, "disagree": 0}, "mean_difference": -0.03, "mean_absolute_difference_as_percent_of_the_mean_size": 0.6, "mean_absolute_difference_in_changes_between_members_as_percent_of_their_mean_size": 3.7}, "r²SCAN-D4 against ωB97M-V": {"on_each_member's_sign": {"agree": 3, "disagree": 0}, "on_each_pair's_order": {"agree": 3, "disagree": 0}, "mean_difference": -0.0867, "mean_absolute_difference_as_percent_of_the_mean_size": 1.5, "mean_absolute_difference_in_changes_between_members_as_percent_of_their_mean_size": 14.2}, "B2GP-PLYP-D3(BJ) against ωB97M-V": {"on_each_member's_sign": {"agree": 3, "disagree": 0}, "on_each_pair's_order": {"agree": 3, "disagree": 0}, "mean_difference": -0.253, "mean_absolute_difference_as_percent_of_the_mean_size": 2.9, "mean_absolute_difference_in_changes_between_members_as_percent_of_their_mean_size": 18.7}, "CCSD(T) against ωB97M-V": {"on_each_member's_sign": {"agree": 3, "disagree": 0}, "on_each_pair's_order": {"agree": 3, "disagree": 0}, "mean_difference": -0.133, "mean_absolute_difference_as_percent_of_the_mean_size": 1.5, "mean_absolute_difference_in_changes_between_members_as_percent_of_their_mean_size": 11.8}}}, {"quantity": "the adiabatic electron affinity, in eV", "methods_and_checks": ["Single points in PySCF, in a triple-zeta basis with diffuse functions (quadruple zeta for CCSD(T)), on ωB97X-D3(BJ) structures, with a shared spin–orbit shift and, unless the value is vertical, zero-point energy. A member may never have been made. Each ion has the lowest form that any start reached. Other isomers weren't searched for, and may lie lower. The check that follows covers only the members that are marked as within it. On 36 measured adiabatic electron affinities of transition metals' compounds (mostly oxides and carbonyls, with only two halides), ωB97M-V is off by a mean of 0.20 eV (9.8%), which passes the limit of 12% that was set beforehand, as do its trends."], "members": [{"member": "Ru(OH)", "note": "ωB97M-V is 0.40 eV from CCSD(T) for this value, so the main value is unsure. The triplet of Ru(OH)⁻ lies too close to its quintet to be sure of its spin.", "ωB97M-V": 0.84, "PBE0-D3(BJ)": 0.9, "r²SCAN-D4": 1.05, "B2GP-PLYP-D3(BJ)": 0.99, "CCSD(T)": 1.24}, {"member": "RuO(OH)", "note": "The methods disagree on the spin of RuO(OH): the quartet is lower in r²SCAN-D4, by up to 0.03 eV. The relaxed RuO(OH) is taken as the doublet in every method. The methods disagree on the spin of RuO(OH)⁻: the quintet is lower in PBE0-D3(BJ), by up to 0.03 eV. The relaxed RuO(OH)⁻ is taken as the singlet in every method. Its own record has more doubts.", "ωB97M-V": 1.55, "PBE0-D3(BJ)": 1.5, "r²SCAN-D4": 1.57, "B2GP-PLYP-D3(BJ)": 1.63, "CCSD(T)": 1.77}, {"member": "RuO2(OH)", "ωB97M-V": 2.93, "PBE0-D3(BJ)": 2.72, "r²SCAN-D4": 2.53, "B2GP-PLYP-D3(BJ)": 2.66, "CCSD(T)": 2.84}], "agreement": {"margin": 0.05, "all methods": {"on_each_member's_sign": {"agree": 3, "disagree": 0}, "on_each_pair's_order": {"agree": 3, "disagree": 0}}, "PBE0-D3(BJ) against ωB97M-V": {"on_each_member's_sign": {"agree": 3, "disagree": 0}, "on_each_pair's_order": {"agree": 3, "disagree": 0}, "mean_difference": -0.0667, "mean_absolute_difference_as_percent_of_the_mean_size": 6.0, "mean_absolute_difference_in_changes_between_members_as_percent_of_their_mean_size": 12.9}, "r²SCAN-D4 against ωB97M-V": {"on_each_member's_sign": {"agree": 3, "disagree": 0}, "on_each_pair's_order": {"agree": 3, "disagree": 0}, "mean_difference": -0.0567, "mean_absolute_difference_as_percent_of_the_mean_size": 11.8, "mean_absolute_difference_in_changes_between_members_as_percent_of_their_mean_size": 29.2}, "B2GP-PLYP-D3(BJ) against ωB97M-V": {"on_each_member's_sign": {"agree": 3, "disagree": 0}, "on_each_pair's_order": {"agree": 3, "disagree": 0}, "mean_difference": -0.0133, "mean_absolute_difference_as_percent_of_the_mean_size": 9.4, "mean_absolute_difference_in_changes_between_members_as_percent_of_their_mean_size": 20.1}, "CCSD(T) against ωB97M-V": {"on_each_member's_sign": {"agree": 3, "disagree": 0}, "on_each_pair's_order": {"agree": 3, "disagree": 0}, "mean_difference": 0.177, "mean_absolute_difference_as_percent_of_the_mean_size": 13.3, "mean_absolute_difference_in_changes_between_members_as_percent_of_their_mean_size": 23.4}}}, {"quantity": "the peak of the total cross section for ionisation by electrons, in Å²", "methods_and_checks": ["The binary-encounter-Bethe (BEB) model, on PySCF's Hartree–Fock orbitals with its threshold moved to DFT's ionisation energy, or on G₀W₀'s levels from ωB97X-D3(BJ). Both have core potentials beyond Ne. On 1 measured peak cross section of a transition metal's compound, BEB on Hartree–Fock's levels is off by 0.30 Å² (2.0%), but that is too few to judge."], "members": [{"member": "Ru(OH)", "BEB on Hartree–Fock's levels": 8.3, "BEB on G₀W₀'s levels": 10.1}, {"member": "RuO(OH)", "note": "Hartree–Fock settled in another electronic state than DFT's, so the sum on its levels is rougher than usual. The methods disagree on the spin of RuO(OH): the quartet is lower in r²SCAN-D4, by up to 0.03 eV. The relaxed RuO(OH) is taken as the doublet in every method.", "BEB on Hartree–Fock's levels": 8.11, "BEB on G₀W₀'s levels": 9.63}, {"member": "RuO2(OH)", "BEB on Hartree–Fock's levels": 8.1, "BEB on G₀W₀'s levels": 9.95}], "agreement": {"BEB on G₀W₀'s levels against BEB on Hartree–Fock's levels": {"on_each_member's_sign": {"agree": 3, "disagree": 0}, "on_each_pair's_order": {"agree": 2, "disagree": 1}, "mean_difference": 1.72, "mean_absolute_difference_as_percent_of_the_mean_size": 21.1, "mean_absolute_difference_in_changes_between_members_as_percent_of_their_mean_size": 165.0}}}, {"quantity": "the mean static electronic polarisability, in Å³", "methods_and_checks": ["ωB97M-V without its VV10 term, in PySCF, with all electrons in x2c-TZVPPall and diffuse functions. The polarisability is the electronic part alone, from the dipole in small static fields. The check that follows covers only the members that are marked as within it. On 16 measured polarisabilities (of hydrides, halides, three metallocenes and OsO4), ωB97M-V is off by a mean of 0.31 Å³ (3.6%), which passes the limit of 6% that was set beforehand, as do its trends."], "members": [{"member": "Ru(OH)", "ωB97M-V": 6.91}, {"member": "RuO(OH)", "note": "The methods disagree on the spin of RuO(OH): the quartet is lower in r²SCAN-D4, by up to 0.03 eV. The relaxed RuO(OH) is taken as the doublet in every method.", "ωB97M-V": 6.7}, {"member": "RuO2(OH)", "ωB97M-V": 6.96}]}]}